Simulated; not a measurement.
{"formula": "BaSi4O9", "space_group": "P-6c2", "property": "Seebeck coefficient against doping and temperature", "of": {"carriers": "electrons"}, "method": {"name": "Boltzmann equation at a constant relaxation time, on r²SCAN's bands with spin–orbit coupling", "program": "The DFT code and BoltzTraP2 26.3.1", "known_error": "In our only tests with gaps over 1 eV in r²SCAN, on three oxides and TiCoSb, whose gaps reach 2.2 eV, it fell short of all 14 measured coefficients, typically by a third. Our checks add no k-points between the lines that a note describes, so a value can occasionally be off by several times what they show, above all where many bands cross near an edge, as in a supercell."}, "notes": ["Each mass is that of one parabolic band with as many electrons and the same conductivity or Seebeck coefficient.", "The values without an axis are for grains of all orientations side by side.", "While one sign of carrier conducts, the coefficient depends on how the relaxation time changes with energy, and not on its length. The second set of values has scattering in proportion to the density of states, which in doped crystals missed measurements by more, nearly always falling short, and sometimes had the wrong sign.", "Doping only moves the Fermi level in the static crystal's bands, which is crude at 10²¹ per cm³. Phonon drag and polarons are left out, and whether the crystal can be so doped or so heated isn't calculated.", "The remaining notes are on the crystal's structure and ground state.", "The gap in r²SCAN is typically 20 to 30% too narrow, by our tests."], "structure": {"cell": {"a": 6.511, "c": 9.376}, "sites": [["Ba", "2a", 0, 0, 0], ["Si", "2c", "1/3", "2/3", 0], ["Si", "6k", 0.4544, 0.0328, 0.25], ["O", "6k", 0.4024, 0.2567, 0.25], ["O", "12l", 0.1103, 0.4395, 0.107]], "relaxed_in": "r²SCAN", "starting_structure": "a calculated one from the Materials Project"}, "values": {"net_doping_per_cm3": [1e+18, 1e+19, 1e+20, 1e+21], "seebeck_coefficient_microvolt_per_K": {"300 K": [-434, -241, -87, -29], "600 K": [-528, -332, -154, -58], "900 K": [-589, -392, -206, -84]}, "seebeck_coefficient_with_scattering_by_density_of_states_microvolt_per_K": {"300 K": [-385, -195, -52, 9], "600 K": [-472, -276, -101, 0], "900 K": [-523, -326, -140, -24]}, "seebeck_coefficient_by_axis_microvolt_per_K": {"a": {"300 K": [-430, -238, -81, -8], "600 K": [-519, -322, -141, -15], "900 K": [-569, -371, -182, -26]}, "c": {"300 K": [-438, -245, -92, -39], "600 K": [-538, -342, -165, -77], "900 K": [-607, -410, -226, -108]}}, "conductivity_over_relaxation_time_1e18_per_ohm_m_s": {"300 K": [0.045, 0.44, 4.2, 29], "600 K": [0.042, 0.42, 4.0, 28], "900 K": [0.038, 0.38, 3.7, 27]}, "conductivity_over_relaxation_time_by_axis_1e18_per_ohm_m_s": {"a": {"300 K": [0.035, 0.35, 3.1, 14], "600 K": [0.032, 0.31, 2.8, 13], "900 K": [0.027, 0.27, 2.5, 12]}, "c": {"300 K": [0.064, 0.63, 6.2, 58], "600 K": [0.062, 0.62, 6.2, 58], "900 K": [0.061, 0.61, 6.1, 57]}}, "fermi_level_above_the_conduction_band_bottom_eV": {"300 K": [-0.07, 0.0, 0.11, 0.43], "600 K": [-0.19, -0.07, 0.09, 0.41], "900 K": [-0.34, -0.15, 0.05, 0.39]}, "conductivity_mass_in_electron_masses": {"300 K": [0.63, 0.63, 0.68, 0.97], "600 K": [0.67, 0.68, 0.71, 1.0], "900 K": [0.73, 0.74, 0.77, 1.0]}, "seebeck_mass_in_electron_masses": {"300 K": [0.63, 0.63, 0.66, 0.96], "600 K": [0.66, 0.66, 0.68, 0.97], "900 K": [0.7, 0.7, 0.73, 0.98]}, "highest_power_factor_over_relaxation_time_1e10_W_per_m_K2_s": {"300 K": 3.4, "600 K": 9.5, "900 K": 19}, "doping_at_that_power_factor_per_cm3": {"300 K": 5e+19, "600 K": 1e+20, "900 K": 8e+20}, "seebeck_coefficient_at_that_power_factor_microvolt_per_K": {"300 K": -129, "600 K": -129, "900 K": -90}, "with_a_coefficient_of_at_least_100_microvolt_per_K": {"highest_power_factor_over_relaxation_time_1e10_W_per_m_K2_s": {"900 K": 19}, "doping_at_that_power_factor_per_cm3": {"900 K": 6e+20}, "seebeck_coefficient_at_that_power_factor_microvolt_per_K": {"900 K": -100}}, "gap_of_these_bands_eV": 5.05}, "ground_state": {"method": "r²SCAN", "program": "dft", "energy_above_hull_meV_per_atom": 9, "magnetic_order": "none"}, "notes_on_the_results": {"notes": ["The bands have a gap of 5.05 eV, against a gap of 5.05 eV without spin–orbit coupling.", "Within 0.3 eV of their bottom, the conduction bands have minima at Γ (one valley).", "The sums count the calculated bands' states within 1.2 eV of the band edges, with BoltzTraP2's limit on the Fermi function's argument (fd._FD_XMAX) set to 60. For the second set, our script finds the mean squared velocity at each energy in bins of 0.005 meV, on up to eight randomly shifted k-meshes.", "BoltzTraP2 interpolated the bands from 207 k-points that symmetry leaves distinct, and misses further points near the edges by about 1 meV. The crystal's lattice planes lie up to 9.4 Å apart, so each k-point near a band edge was put on a line of 16 across the zone, at right angles to those planes. As a check, the sums were repeated with lines of half as many, and with a Fourier series that is smoother from one line to the next, each time with other random shifts. That changes the given tables of Seebeck coefficients and conductivities by 3% or less, with a coefficient's size taken as at least 86 μV/K and at most 500.", "The highest power factor is sought among the dopings of 10¹⁷ to 10²¹ per cm³ that give the coefficient the carriers' own sign, and leave the Fermi level within 0.5 eV of the gap. At 900 K its coefficient is under 100 μV/K in size, so the carriers' own conduction of heat would leave a poor thermoelectric."]}, "run_times": {"this_property": ["r²SCAN+SOC single point with band energies, 4 runs (28 atoms, 48 k-points): from 1.9 min (bands at 13 k-points) to 22 min (bands at 117 k-points) on 16 vCPUs, summing to 29 min.", "BoltzTraP2, band interpolation and Boltzmann transport, 3 runs (28 atoms, 20 bands): from 70 s to 80 s (both of those: 207 irreducible k-points) on 4 vCPUs (AMD EPYC), summing to 3.8 min.", "BoltzTraP2, band interpolation and search for valleys (28 atoms, 20 bands, 96 irreducible k-points): 2 s on 4 vCPUs (AMD EPYC).", "Together these used 8.0 vCPU-hours."]}}